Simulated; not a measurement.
{"formula": "TiNbPt2", "space_group": "P4/mmm", "property": "relaxed structure and formation energy", "method": {"name": "r²SCAN", "program": "dft", "known_error": "On alloys and other crystals with few anions or none in our tests, it missed measured formation enthalpies by 0.05 eV per atom and volumes by 1.5% on average. Its competing phases and elements may have used any of our builds. Put on one zero, their energies agreed within 0.13 meV per atom in nine of ten, but about one magnetic run in fifty ended in another state."}, "notes": ["A learned potential took the relaxation's first steps, and DFT finished it. No distortion of lower symmetry was looked for, except any that an order of spins or orbitals brings, so the crystal may be unstable against one.", "The values with spin–orbit coupling rest on a further run, with no atom moved and the spins started along c. All the others leave it out.", "The hull is built from a list of measured and predicted phases of these elements, in the same method. Most of those were relaxed by a learned potential and then loosely by DFT, which in a few left the potential's cell as it was.", "In our tests the cohesive energies of 22 transition metals missed by 0.4 eV per atom on average, and a compound carries its elements' errors in proportion.", "The states at the Fermi level are averaged over about 0.1 eV.", "The formation energy is relative to ω-Ti (lower in r²SCAN than its usual form), bcc Nb and fcc Pt.", "Our list of phases has no other structure of this formula, so none was compared.", "r²SCAN can give a metal moments that are too large, or that the real one lacks, and can choose the wrong order."], "caution": "Some of these results are doubtful; see the notes after them.", "structure": {"cell": {"a": 2.805, "c": 8.009}, "sites": [["Ti", "1a", 0, 0, 0], ["Nb", "1b", 0, 0, 0.5], ["Pt", "2h", 0.5, 0.5, 0.2433]], "relaxed_in": "r²SCAN", "before_relaxation": {"source": "a calculated one from the Alexandria database", "space_group": "P4/mmm", "cell": {"a": 2.821, "c": 8.059}, "sites": [["Ti", "1a", 0, 0, 0], ["Nb", "1b", 0, 0, 0.5], ["Pt", "2h", 0.5, 0.5, 0.243]]}}, "values": {"formation_energy_eV_per_atom": -0.845, "energy_above_hull_meV_per_atom": 13, "cohesive_energy_eV_per_atom": 6.46, "band_gap_eV": 0.0, "states_at_fermi_level_per_eV_per_atom": 0.63, "unenhanced_sommerfeld_coefficient_mJ_per_K2_per_mol_of_atoms": 1.48, "density_g_per_cm3": 13.99, "volume_Å3_per_atom": 15.76, "magnetic_order": "ferromagnetic", "kind_of_order_is_decided_in_this_method": false, "net_moment_μB_per_formula_unit": 0.7, "formation_energy_with_spin_orbit_eV_per_atom": -0.839, "band_gap_with_spin_orbit_eV": 0.0, "states_at_fermi_level_with_spin_orbit_per_eV_per_atom": 0.61, "dimensions_of_bonding": 3, "is_polar": false, "nearest_neighbours_Å": {"Ti–Pt": 2.78, "Nb–Nb": 2.81}, "neighbours": {"Ti": "8 Pt at 2.78 Å and 4 Ti at 2.81 Å [cuboctahedron]", "Nb": "4 Nb at 2.81 Å and 8 Pt at 2.86 Å [cuboctahedron]", "Pt": "4 Ti at 2.78 Å, 4 Pt at 2.81 Å and 4 Nb at 2.86 Å [cuboctahedron]"}, "lowest_mixture_of_other_formulas": [{"formula": "NbPt", "space_group": "P4/mmm", "share_of_atoms": 0.5, "formation_energy_eV_per_atom": -0.71, "structure_is_by_analogy": true}, {"formula": "TiPt", "space_group": "P2_1/m", "share_of_atoms": 0.5, "formation_energy_eV_per_atom": -1.005, "structure_is_by_analogy": true}], "energy_above_that_mixture_meV_per_atom": 13}, "notes_on_the_results": {"notes": ["The magnetic order is undecided, since the lowest states are too close to rank with confidence."]}, "run_times": {"relaxation_and_ground_state": ["The learned potential PET-MAD, first guess at the structure, which DFT may not use (4 atoms): 12 s on 4 vCPUs (AMD EPYC).", "r²SCAN single point, 12 runs: from 5 s (4 atoms, 128 k-points, spin-polarised) to 24 s (8 atoms, 400 k-points, spin-polarised, light settings) on 4 vCPUs (AMD EPYC), summing to 2.2 min.", "r²SCAN single point, 5 runs (spin-polarised): from 16 s (16 atoms, 192 k-points, light settings) to 54 s (16 atoms, 864 k-points) on 16 vCPUs (AMD EPYC), summing to 2.1 min.", "r²SCAN relaxation (4 atoms, 588 k-points, spin-polarised, 5 steps): 14 s on 4 vCPUs (AMD EPYC).", "r²SCAN relaxation, 4 runs (spin-polarised, 5 steps): from 17 s (4 atoms, 3,380 k-points) to 99 s (16 atoms, 864 k-points) on 16 vCPUs (AMD EPYC), summing to 2.6 min.", "r²SCAN single point, 2 runs (8 atoms, spin-polarised, light settings): 32 s (243 k-points) and 43 s (294 k-points) on 4 vCPUs (AMD EPYC).", "r²SCAN single point with band energies (4 atoms, 3,456 k-points, bands at 313 k-points, spin-polarised): 14 s on 16 vCPUs (AMD EPYC).", "r²SCAN single point with density of states (4 atoms, 2,000 k-points, spin-polarised): 24 s on 4 vCPUs (AMD EPYC).", "r²SCAN+SOC single point with density of states (4 atoms, 2,000 k-points): 13 s on 16 vCPUs (AMD EPYC).", "Together these used 1.7 vCPU-hours."]}}